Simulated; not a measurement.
{"formula": "Sc2MgZr4", "space_group": "Cmmm", "property": "orbital make-up of the electronic states", "method": {"name": "r²SCAN, with Löwdin's projections of the states", "program": "our DFT code", "known_error": "In our tests on 61 crystals, our DFT code and VASP agreed within 0.05 eV on a centre and 1 point on a share nine times in ten, but another choice of orbitals often changes a share by 10 to 60% of itself, and typically moves a centre by 0.1 eV, or by 0.3 for an early metal's d and 0.7 for a metal's p."}, "notes": ["Our DFT code projects the states on free atoms' orbitals, made orthogonal by Löwdin's method, and our own script averages over energy, so counts and shares are approximate.", "A shell's centre is the mean energy of the middle 80% of its filled states, over all its element's atoms, and its marks are the means around their 10% and 90% points. Its count includes its share of the bonds, so a formally empty shell has one too.", "Energies are from the Fermi level, and states are counted down to −17 eV. A shell may have gaps between its marks, so its centre is a mean and needn't be a level. Weight in a distant band can pull a mark far out, and the centre too.", "Densities of states are of both spins, and are converged to about 5%, except beside narrow peaks and in dips. Those at the Fermi level are averaged over about 0.1 eV, so beside a steep edge they take in its tail.", "The rest of the states lies in shells that aren't named, such as most elements' outer s, or in no orbital, as between the atoms. Most metals' empty p shells aren't projected on, so their neighbours' counts and shares take in part of that weight.", "The d shell of Sc is wide enough to take in part of the neighbours' states, so its weight in the filled states and at the Fermi level can be too high."], "caution": "The crystal's structure or ground state is in some doubt; see the notes after the results.", "values": {"filled_shells": {"Sc 3d": {"electrons_per_atom": 1.8, "centre_eV": -0.86, "lower_mark_eV": -2.1, "upper_mark_eV": -0.1}, "Zr 4d": {"electrons_per_atom": 3.2, "centre_eV": -1.34, "lower_mark_eV": -2.5, "upper_mark_eV": -0.3}}, "states_at_the_fermi_level_per_eV_per_atom": 1.19, "mean_states_per_eV_per_atom_in_ranges_from_the_fermi_level": {"−1.5 to 0 eV": 1.14, "−0.3 to 0 eV": 1.32, "0 to 0.3 eV": 1.21, "0 to 1.5 eV": 1.2}, "shares_at_the_fermi_level_percent": {"Zr 4d": 51, "Sc 3d": 32, "the rest": 18}, "states_at_the_fermi_level_per_eV_per_atom_of_its_element": {"Sc 3d": 1.31, "Zr 4d": 1.05}}, "structure": {"cell": {"a": 3.141, "b": 34.283, "c": 3.106}, "sites": [["Sc", "4i", 0, 0.2065, 0], ["Mg", "2c", 0.5, 0, 0.5], ["Zr", "4i", 0, 0.071, 0], ["Zr", "4j", 0, 0.3622, 0.5]], "relaxed_in": "r²SCAN", "starting_structure": "a calculated one from the Alexandria database"}, "ground_state": {"method": "r²SCAN", "program": "our DFT code", "energy_above_hull_meV_per_atom": 117, "magnetic_order": "ferromagnetic", "kind_of_order_is_decided_in_this_method": false}, "notes_on_the_results": {"notes": ["Within 1.5 eV of the Fermi level the density of states, per eV and atom and averaged over about 0.1 eV, is highest (1.42) at +0.70 eV. Within 1.5 eV of the Fermi level it is lowest (0.98) at +0.45 eV.", "The remaining notes are on the crystal's structure and ground state.", "The magnetic order is undecided, since the lowest states are too close to rank with confidence. DFT often gives a metal weak moments that the real one lacks, so this one's may not be real."]}, "run_times": {"this_property": ["Our DFT code, r²SCAN single point with density of states, 2 runs (7 atoms, 21×21×21 k-mesh for the density of states, spin-polarised): 2.1 min (11×11×11 k-mesh) and 3.6 min (17×17×17 k-mesh) on 16 vCPUs (AMD EPYC)."]}}